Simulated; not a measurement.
{"formula": "Ca2HfZrO6", "space_group": "P2_1/c", "property": "phonon spectrum", "method": {"name": "harmonic phonons by finite displacements in r²SCAN", "program": "The DFT code for the forces and phonopy 4.13 for the interpolation, with our own scripts for the force constants and sums", "known_error": "In our tests of r²SCAN on insulators without moments, the highest optical frequency at Γ, without any longitudinal shift, was typically 1.3% from the measured one (91 crystals) and the entropy at 298 K 1.2% (62), with nine in ten within about 6 and 4%, but one soft polar mode was 30% too low."}, "notes": ["The force constants are from frozen waves at 8 distinct wavevectors, on a superlattice that is at least 11 Å across.", "The LO–TO splitting is from Born charges and ε∞ found by perturbation theory with r²SCAN.", "The sums over the modes are given whether or not the crystal survives to each temperature, and leave out anharmonicity and thermal expansion.", "An instability between the calculated wavevectors could be missed, as could a weak one to a uniform strain.", "The Debye temperature is that of a Debye spectrum with the same mean frequency, and can lie far from the usual one, which rests on the sound waves.", "The dispersion's lines are in the reciprocal axes of the conventional cell, and run from Γ up to the wave that doubles the primitive cell. A point with * is interpolated, which is least sure for the lowest branches, and can make a real mode imaginary. At ζ = 0 the longitudinal modes have their shift for that direction.", "Wavevectors q are in the reciprocal axes of the conventional cell.", "The values leave out spin–orbit coupling.", "The remaining notes are on the crystal's structure and ground state.", "The gap in r²SCAN is typically 20 to 30% too narrow, by our tests."], "structure": {"cell": {"a": 5.567, "b": 5.753, "c": 9.737, "beta": 124.85}, "sites": [["Ca", "4e", 0.2367, 0.051, 0.7501], ["Hf", "2a", 0, 0, 0], ["Zr", "2d", 0.5, 0, 0.5], ["O", "4e", 0.1407, 0.2016, 0.4436], ["O", "4e", 0.2449, 0.6998, 0.444], ["O", "4e", 0.3549, 0.0401, 0.2489]], "relaxed_in": "r²SCAN", "starting_structure": "a calculated one from the Alexandria database"}, "values": {"has_imaginary_modes": false, "highest_frequency_cm-1": 782, "optical_frequencies_at_gamma_cm-1": [91, 91, 121, 123, 123, 136, 141, 163, 168, 178, 180, 186, 188, 190, 192, 196, 196, 200, 214, 229, 241, 242, 246, 262, 263, 267, 270, 276, 294, 312, 312, 325, 326, 341, 351, 364, 366, 371, 400, 401, 427, 433, 440, 465, 473, 481, 483, 502, 505, 508, 526, 558, 564, 571, 721, 761, 782], "frequencies_at_zone_boundary_cm-1": {"q = (1/2, 1/2, 1/2)": [69, 69, 89, 89, 111, 111, 121, 121, 127, 127, 152, 152, 158, 158, 185, 185, 196, 196, 202, 202, 230, 230, 246, 246, 251, 251, 253, 253, 276, 276, 299, 299, 315, 315, 353, 353, 370, 370, 383, 383, 384, 384, 385, 385, 467, 467, 474, 474, 478, 478, 500, 500, 510, 510, 562, 562, 732, 732, 756, 756], "q = (0, 0, 1/2)": [71, 71, 75, 75, 109, 109, 128, 128, 147, 147, 165, 165, 176, 176, 180, 180, 195, 195, 200, 200, 220, 220, 232, 232, 255, 255, 259, 259, 271, 271, 301, 301, 306, 306, 335, 335, 349, 349, 350, 350, 413, 413, 423, 423, 457, 457, 461, 461, 493, 493, 513, 513, 530, 530, 567, 567, 715, 715, 772, 772], "q = (0, 1/2, 1/2)": [91, 91, 101, 101, 111, 111, 124, 124, 128, 128, 144, 144, 184, 184, 195, 195, 199, 199, 215, 215, 222, 222, 251, 251, 255, 255, 272, 272, 275, 275, 294, 294, 318, 318, 322, 322, 366, 366, 376, 376, 392, 392, 401, 401, 457, 457, 468, 468, 524, 524, 531, 531, 537, 537, 544, 544, 741, 741, 755, 755], "q = (0, 1/2, 0)": [91, 91, 96, 96, 107, 107, 128, 128, 144, 144, 159, 159, 167, 167, 181, 181, 184, 184, 206, 206, 234, 234, 237, 237, 250, 250, 283, 283, 286, 286, 305, 305, 312, 312, 332, 332, 343, 343, 371, 371, 393, 393, 413, 413, 450, 450, 475, 475, 492, 492, 533, 533, 542, 542, 548, 548, 739, 739, 756, 756], "q = (1/2, 0, 1/2)": [92, 92, 96, 96, 106, 106, 126, 126, 131, 131, 137, 137, 173, 173, 185, 185, 202, 202, 211, 211, 221, 221, 237, 237, 244, 244, 256, 256, 288, 288, 299, 299, 325, 325, 332, 332, 341, 341, 373, 373, 391, 391, 392, 392, 475, 475, 488, 488, 492, 492, 525, 525, 538, 538, 545, 545, 735, 735, 756, 756], "q = (1/2, 0, 0)": [95, 98, 99, 105, 110, 111, 111, 121, 122, 125, 140, 153, 170, 171, 181, 189, 196, 199, 216, 217, 218, 228, 230, 234, 252, 252, 260, 265, 267, 285, 297, 311, 318, 328, 330, 334, 353, 356, 362, 364, 388, 394, 394, 404, 472, 474, 482, 484, 515, 525, 527, 527, 534, 535, 536, 541, 739, 740, 752, 754], "q = (1/2, 1/2, 0)": [102, 102, 104, 104, 112, 112, 125, 125, 130, 130, 136, 136, 163, 163, 170, 170, 189, 189, 200, 200, 227, 227, 232, 232, 272, 272, 277, 277, 290, 290, 294, 294, 326, 326, 342, 342, 367, 367, 369, 369, 385, 385, 386, 386, 467, 467, 476, 476, 493, 493, 500, 500, 537, 537, 542, 542, 742, 742, 747, 747]}, "dispersion_cm-1": {"(ζ, 0, 0)": {"ζ = 0": [0, 0, 0, 91, 95, 121, 123, 134, 137, 141, 163, 168, 178, 181, 186, 188, 190, 192, 196, 200, 214, 229, 241, 242, 246, 254, 263, 263, 267, 273, 277, 294, 312, 312, 325, 332, 351, 365, 366, 367, 400, 401, 427, 433, 440, 451, 465, 473, 482, 483, 502, 508, 513, 558, 564, 571, 714, 721, 761, 782], "ζ = 1/4*": [66, 68, 95, 101, 110, 113, 118, 121, 132, 146, 148, 157, 160, 169, 185, 188, 195, 196, 201, 203, 221, 233, 237, 247, 248, 260, 262, 265, 268, 285, 292, 304, 305, 311, 335, 341, 344, 351, 354, 361, 395, 396, 408, 421, 456, 472, 476, 482, 495, 498, 508, 515, 524, 553, 557, 558, 720, 728, 757, 775], "ζ = 1/2": [95, 98, 99, 105, 110, 111, 111, 121, 122, 125, 140, 153, 170, 171, 181, 189, 196, 199, 216, 217, 218, 228, 230, 234, 252, 252, 260, 265, 267, 285, 297, 311, 318, 328, 330, 334, 353, 356, 362, 364, 388, 394, 394, 404, 472, 474, 482, 484, 515, 525, 527, 527, 534, 535, 536, 541, 739, 740, 752, 754]}, "(0, ζ, 0)": {"ζ = 0": [0, 0, 0, 91, 92, 121, 123, 128, 136, 141, 163, 168, 178, 180, 186, 190, 192, 195, 196, 196, 204, 214, 229, 242, 242, 252, 262, 263, 270, 276, 294, 310, 312, 324, 326, 341, 351, 365, 366, 371, 388, 401, 419, 427, 433, 440, 467, 473, 481, 485, 505, 508, 526, 558, 564, 571, 721, 723, 761, 782], "ζ = 1/4*": [57, 57, 98, 104, 105, 115, 126, 126, 135, 141, 144, 162, 171, 173, 175, 178, 189, 198, 199, 203, 218, 223, 242, 242, 253, 255, 261, 275, 277, 290, 293, 307, 309, 325, 331, 338, 343, 346, 361, 383, 388, 394, 422, 429, 437, 438, 474, 475, 483, 498, 509, 513, 531, 556, 557, 565, 727, 728, 756, 777], "ζ = 1/2": [91, 91, 96, 96, 107, 107, 128, 128, 144, 144, 159, 159, 167, 167, 181, 181, 184, 184, 206, 206, 234, 234, 237, 237, 250, 250, 283, 283, 286, 286, 305, 305, 312, 312, 332, 332, 343, 343, 371, 371, 393, 393, 413, 413, 450, 450, 475, 475, 492, 492, 533, 533, 542, 542, 548, 548, 739, 739, 756, 756]}, "(0, 0, ζ)": {"ζ = 0": [0, 0, 0, 91, 102, 121, 123, 131, 141, 152, 163, 168, 178, 182, 186, 188, 190, 192, 196, 200, 214, 229, 241, 242, 246, 249, 263, 263, 267, 275, 277, 294, 312, 312, 325, 341, 351, 365, 366, 371, 400, 401, 427, 428, 433, 440, 465, 473, 482, 483, 502, 508, 526, 558, 564, 571, 708, 721, 761, 782], "ζ = 1/4*": [39, 42, 73, 88, 96, 114, 122, 134, 135, 162, 163, 173, 173, 177, 179, 184, 189, 194, 195, 207, 211, 222, 239, 246, 250, 251, 260, 262, 272, 277, 281, 293, 310, 311, 330, 339, 348, 356, 358, 364, 404, 408, 423, 434, 441, 442, 469, 473, 486, 489, 499, 513, 523, 551, 565, 570, 710, 719, 764, 779], "ζ = 1/2": [71, 71, 75, 75, 109, 109, 128, 128, 147, 147, 165, 165, 176, 176, 180, 180, 195, 195, 200, 200, 220, 220, 232, 232, 255, 255, 259, 259, 271, 271, 301, 301, 306, 306, 335, 335, 349, 349, 350, 350, 413, 413, 423, 423, 457, 457, 461, 461, 493, 493, 513, 513, 530, 530, 567, 567, 715, 715, 772, 772]}}, "density_of_states": {"bin_width_cm-1": 40, "percent_of_modes": [0, 1, 9, 9, 10, 8, 9, 8, 8, 7, 3, 6, 7, 6, 1, 0, 0, 0, 5, 1]}, "mean_frequency_cm-1": 324, "mean_frequency_by_element_cm-1": {"Ca": 208, "Hf": 161, "Zr": 232, "O": 404}, "debye_temperature_of_the_mean_frequency_K": 621, "widest_gap_cm-1": 137, "branch_groups": [{"branches": 56, "range_cm-1": [0, 571], "kinetic_energy_percent": {"O": 57, "Ca": 21, "Hf": 11, "Zr": 11}}, {"branches": 4, "range_cm-1": [708, 782], "kinetic_energy_percent": {"O": 96}}], "zero_point_energy_meV_per_atom": 60.2, "vibrational_free_energy_meV_per_atom": {"50 K": 60, "100 K": 59, "200 K": 49, "298 K": 32, "600 K": -60, "1000 K": -237}, "vibrational_entropy_J_per_K_mol_atoms": {"50 K": 1.1, "100 K": 4.8, "200 K": 13.4, "298 K": 20.7, "600 K": 36.1, "1000 K": 48.3}, "isochoric_heat_capacity_J_per_K_mol_atoms": {"50 K": 2.8, "100 K": 8.6, "200 K": 16.3, "298 K": 20.0, "600 K": 23.4, "1000 K": 24.4}, "isochoric_specific_heat_at_298_K_J_per_g_K": 0.448, "mean_on_site_force_constant_N_per_m": {"Ca": 120, "Hf": 373, "Zr": 361, "O": 182}, "rms_displacement_along_one_axis_at_298_K_Å": {"Ca": 0.085, "Hf": 0.056, "Zr": 0.058, "O": 0.083}, "rms_displacement_along_one_axis_at_0_K_Å": {"Ca": 0.049, "Hf": 0.027, "Zr": 0.032, "O": 0.058}, "rms_displacement_by_axis_at_298_K_Å": {"Ca": {"a": 0.082, "b": 0.079, "c": 0.089}, "Hf": {"a": 0.057, "b": 0.055, "c": 0.056}, "Zr": {"a": 0.059, "b": 0.057, "c": 0.059}, "O": {"a": 0.081, "b": 0.082, "c": 0.085}}}, "ground_state": {"method": "r²SCAN", "program": "dft", "energy_above_hull_meV_per_atom": 0, "magnetic_order": "none"}, "notes_on_the_results": {"notes": ["The optical frequencies at Γ are without the shift of the longitudinal modes, which takes none above the highest.", "The zone's boundary is listed only where a wave doubles the cell. The softest mode there has 34% of its kinetic energy on Ca, 30% on O and 27% on Hf."]}, "run_times": {"this_property": ["r²SCAN single point, 37 runs (20 atoms, 32 k-points): 19 to 25 s each on 4 vCPUs (AMD EPYC), summing to 14 min.", "r²SCAN single point, 108 runs (40 atoms, 16 k-points): 10 to 18 s each on 16 vCPUs (AMD EPYC), summing to 25 min.", "r²SCAN DFPT permittivity and Born charges with their ground state (20 atoms, 36 k-points, further k-points of its own for the field's response): 23 s on 16 vCPUs (AMD EPYC).", "phonopy, phonon spectrum and thermal properties from given force constants (20 atoms): 6 s on 4 vCPUs (AMD EPYC).", "phonopy, phonon density of states from given force constants (20 atoms): 3 s on 4 vCPUs (AMD EPYC).", "phonopy, phonon dispersion from given force constants (20 atoms): 2 s on 4 vCPUs (AMD EPYC).", "Together these used 7.8 vCPU-hours."]}}